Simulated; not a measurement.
{"material": "amorphous Si₆₈H₂₀N₁₂ at 2.412 g/cm³", "nominal_atomic_percent": {"H": 20.0, "N": 12.0, "Si": 68.0}, "how_its_cells_were_made": "Learned potentials (NEPs) cooled 6 melts of about 116 atoms (starting temperature 2500 to 3000 K) at 5.4 to 26 K/ps, at the stated density. Of several coolings of each, the amorphous one of lowest energy was annealed by the learned potential PET-MAD. The amorphous ones were 6 from NEP89. VASP, in r²SCAN+rVV10 without spin, then relaxed each glass's atoms at 0 K. Springs hindered gas molecules from forming while it was hot. The density is an input. So fast a quench leaves far more dangling bonds than a real film has, and the composition may really crystallise or unmix.", "cell": "Number 5 of 6. One cell's values scatter about the glass's.", "atoms_in_the_cell": {"H": 22, "N": 14, "Si": 77}, "structure": {"method": "A learned potential's quench, last relaxed in r²SCAN+rVV10 by our DFT code.", "cubic_cell_side_angstrom": 11.791, "positions_angstrom": {"H": [[3.99, 8.46, 5.39], [11.63, 2.07, 2.85], [3.56, 6.57, 8.93], [3.14, 4.27, 3.37], [8.36, 0.41, 7.09], [10.67, 4.8, 2.21], [3.0, 8.76, 11.28], [2.15, 5.5, 7.69], [11.47, 9.72, 7.26], [5.25, 1.28, 8.56], [6.13, 7.88, 8.76], [1.78, 10.27, 7.31], [5.51, 0.58, 2.46], [5.46, 4.31, 4.14], [10.28, 1.32, 4.51], [3.61, 2.43, 5.19], [10.75, 7.67, 2.05], [3.43, 8.91, 8.85], [4.83, 11.77, 4.54], [5.14, 2.87, 7.03], [5.9, 1.91, 10.39], [10.51, 6.62, 6.72]], "N": [[1.57, 11.68, 2.44], [0.44, 5.32, 5.73], [1.63, 8.77, 2.59], [1.07, 6.03, 3.21], [0.84, 7.0, 0.54], [3.01, 0.89, 7.25], [2.58, 10.51, 4.67], [10.71, 7.65, 4.5], [1.29, 1.31, 4.87], [4.39, 10.34, 6.65], [1.76, 3.17, 6.83], [3.33, 6.63, 1.74], [0.17, 10.28, 4.35], [1.51, 7.86, 5.26]], "Si": [[10.39, 2.93, 7.41], [5.65, 4.9, 9.26], [7.05, 0.27, 6.37], [4.63, 1.81, 2.78], [1.32, 4.53, 9.7], [4.26, 11.79, 0.49], [4.27, 10.43, 4.9], [0.6, 7.79, 8.99], [10.04, 0.82, 1.22], [1.32, 11.58, 4.14], [8.76, 1.59, 9.56], [10.9, 7.21, 0.65], [9.2, 4.66, 8.51], [4.02, 5.56, 5.28], [3.51, 11.35, 9.92], [7.84, 7.75, 2.34], [10.67, 10.41, 1.26], [1.56, 6.66, 10.79], [1.99, 4.81, 6.37], [1.71, 7.13, 2.03], [5.8, 5.78, 6.96], [2.15, 9.99, 11.29], [1.54, 9.21, 4.26], [5.33, 3.5, 1.3], [3.05, 7.51, 6.01], [8.98, 4.76, 4.64], [11.74, 3.64, 11.41], [7.81, 11.2, 4.32], [5.91, 1.68, 0.07], [5.3, 9.72, 1.32], [5.66, 10.52, 9.7], [10.7, 1.66, 10.92], [10.39, 9.14, 11.2], [0.33, 9.95, 9.83], [5.66, 6.51, 11.06], [7.73, 4.5, 6.62], [11.03, 4.03, 5.48], [9.09, 7.01, 4.12], [9.23, 1.18, 3.44], [0.43, 2.65, 4.09], [8.13, 3.22, 3.05], [8.36, 9.29, 10.24], [0.74, 2.84, 8.23], [6.66, 7.98, 7.31], [0.38, 6.68, 4.68], [6.08, 2.94, 4.15], [1.68, 4.36, 3.06], [6.45, 2.53, 6.39], [7.04, 10.94, 2.22], [6.24, 8.75, 11.12], [7.34, 8.6, 4.81], [2.82, 7.68, 8.27], [3.78, 1.53, 8.72], [5.34, 8.72, 3.53], [3.52, 3.81, 11.77], [3.56, 6.13, 0.06], [7.67, 3.73, 10.08], [8.02, 4.21, 0.82], [4.59, 6.53, 2.98], [2.6, 1.1, 1.78], [2.49, 1.9, 5.98], [7.83, 0.53, 0.63], [1.66, 3.14, 1.08], [0.14, 0.56, 9.23], [9.08, 9.7, 2.76], [10.34, 6.77, 8.18], [10.21, 4.99, 0.78], [10.48, 9.44, 4.63], [10.08, 0.61, 7.76], [5.94, 10.23, 7.4], [7.67, 11.49, 10.31], [8.79, 8.52, 8.09], [1.17, 10.18, 1.63], [3.06, 10.98, 7.54], [3.58, 3.7, 9.51], [6.42, 5.81, 1.44], [10.07, 10.11, 6.88]]}}, "density": {"method": "It's an input.", "g_per_cm3": 2.41}, "pressure": {"method": "The static pressure at that density, in r²SCAN+rVV10 by our DFT code.", "known_error": "It was within 1.5 GPa of VASP's in 19 films. It depends on the quench, and isn't a prediction of a deposited film's stress.", "gpa": 3.3}, "thermal_conductivity": {"method": "Calculated by the harmonic theory of Allen and Feldman, in r²SCAN+rVV10 without spin, by our plane-wave PAW DFT code. That relaxed the cell's atoms again at its volume, to 0.003 eV/Å, and found its force constants by perturbation theory, at 500 eV and the k-point (¼, ¼, ¼). They were interpolated to 4×4×4 wavevectors. The long-ranged forces of the Born charges are left out in this cell, where the filled and empty levels at that k-point, which may be a defect's, lie within 0.5 eV, and the levels there are smeared by 0.05 eV. A mode's diffusivity sums its couplings to the others by the heat flux, and we gave that sum's delta function a Gaussian's standard deviation of 1.2 meV, which is four spacings of the lower half of the modes. The modes have Bose–Einstein statistics, and the structure is frozen at every temperature. Anharmonicity, the long free paths of sound waves, any electrons' heat and a film's interfaces are left out.", "known_error": "It failed its check, and can read far too low. For 17 films of silicon nitride, silicon and carbon at room temperature, it gave a median 0.7 of the measured value, and 0.4 to 1.0 for eight in ten. It told them apart no better than one constant does. Hydrogenated silicon came out at a third of the measured value, and a bulk diamond-like carbon at under a tenth. Three carbon films read 0.8 to 1.5 at room temperature, and 0.4 to 0.9 at 100 K.", "at_300_k_w_per_m_k": 0.685, "along_x_y_and_z_at_300_k_w_per_m_k": [0.573, 0.848, 0.635], "by_temperature_w_per_m_k": {"100 K": 0.395, "150 K": 0.527, "200 K": 0.606, "250 K": 0.654, "300 K": 0.685, "400 K": 0.721, "500 K": 0.74, "600 K": 0.75}}, "run_times": ["r²SCAN+rVV10 relaxation, perturbation theory and Allen–Feldman sums in our DFT code (113 atoms): 748 s on 16 vCPUs (AMD EPYC)."]}